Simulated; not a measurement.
{"series": "A metal's adatom takes a ligand from the terrace and desorbs (the metal and its face: Ta on Ta(110); the element that it takes: Cl; the atoms of that element that it already has: 2; the atoms of that element on the cell's terrace: 4)", "what_changes": "its other ligands, which are O atoms", "about": "These values are gathered from the members' own records, and the series may have further members that aren't given here. A pair of members is compared in the methods that have both. The methods disagree on it if two put it in opposite orders, each by more than any stated margin, and it's otherwise too close to tell if one is within that margin. Signs are counted likewise. A percentage is null where the mean size is within the margin. Agreement between methods doesn't show that they're right.", "quantities": [{"quantity": "the reaction energy of the ligand's uptake, to the lowest adsorbed product found, in eV", "methods_and_checks": ["Plane-wave PAW DFT on slabs in the DFT code, with no zero-point terms. A learned potential proposed the structures, r²SCAN+rVV10 converged them, and any other method is a single point on those. This sort of step hasn't been checked against measurements. In a related check of 14 measured bonds of H, O, Cl and I atoms to metals, r²SCAN+rVV10 overbound by a mean 12% (28% in the four with a halogen), where RPBE erred by 5%. RPBE has no dispersion term, so can put a state that dispersion binds, as it does a large adsorbed molecule, far too high. The methods' agreement is therefore also counted without it."], "members": [{"member": "0", "note": "Its own record lists a doubt. It counts from a form of the surface 0.24 eV below the prepared one.", "r²SCAN+rVV10": 0.42, "rev-vdW-DF2": 0.46, "RPBE": 0.73}, {"member": "1", "note": "Its own record lists a doubt. It counts from a form of the surface 0.16 eV below the prepared one.", "r²SCAN+rVV10": 0.43, "rev-vdW-DF2": 0.29, "RPBE": 0.26}], "agreement": {"margin": 0.03, "all methods but RPBE": {"on_each_member's_sign": {"agree": 2, "disagree": 0}, "on_each_pair's_order": {"agree": 0, "disagree": 0, "too_close_to_tell": 1}}, "all methods": {"on_each_member's_sign": {"agree": 2, "disagree": 0}, "on_each_pair's_order": {"agree": 0, "disagree": 0, "too_close_to_tell": 1}}, "rev-vdW-DF2 against r²SCAN+rVV10": {"on_each_member's_sign": {"agree": 2, "disagree": 0}, "on_each_pair's_order": {"agree": 0, "disagree": 0, "too_close_to_tell": 1}, "mean_difference": -0.05, "mean_absolute_difference_as_percent_of_the_mean_size": 21.2, "mean_absolute_difference_in_changes_between_members_as_percent_of_their_mean_size": null}, "RPBE against r²SCAN+rVV10": {"on_each_member's_sign": {"agree": 2, "disagree": 0}, "on_each_pair's_order": {"agree": 0, "disagree": 0, "too_close_to_tell": 1}, "mean_difference": 0.07, "mean_absolute_difference_as_percent_of_the_mean_size": 56.5, "mean_absolute_difference_in_changes_between_members_as_percent_of_their_mean_size": null}}}, {"quantity": "the desorption energy of the lowest adsorbed product found, in eV", "methods_and_checks": ["Plane-wave PAW DFT on slabs in the DFT code, with no zero-point terms. A learned potential proposed the structures, r²SCAN+rVV10 converged them, and any other method is a single point on those. This sort of step hasn't been checked against measurements. In a related check of 14 measured bonds of H, O, Cl and I atoms to metals, r²SCAN+rVV10 overbound by a mean 12% (28% in the four with a halogen), where RPBE erred by 5%. RPBE has no dispersion term, so can put a state that dispersion binds, as it does a large adsorbed molecule, far too high. The methods' agreement is therefore also counted without it."], "members": [{"member": "0", "note": "Its own record lists a doubt.", "r²SCAN+rVV10": 5.3, "rev-vdW-DF2": 4.96, "RPBE": 3.13}, {"member": "1", "note": "Its own record lists a doubt.", "r²SCAN+rVV10": 4.81, "rev-vdW-DF2": 4.18, "RPBE": 2.34}], "agreement": {"margin": 0.03, "all methods but RPBE": {"on_each_member's_sign": {"agree": 2, "disagree": 0}, "on_each_pair's_order": {"agree": 1, "disagree": 0}}, "all methods": {"on_each_member's_sign": {"agree": 2, "disagree": 0}, "on_each_pair's_order": {"agree": 1, "disagree": 0}}, "rev-vdW-DF2 against r²SCAN+rVV10": {"on_each_member's_sign": {"agree": 2, "disagree": 0}, "on_each_pair's_order": {"agree": 1, "disagree": 0}, "mean_difference": -0.485, "mean_absolute_difference_as_percent_of_the_mean_size": 9.6, "mean_absolute_difference_in_changes_between_members_as_percent_of_their_mean_size": 59.2}, "RPBE against r²SCAN+rVV10": {"on_each_member's_sign": {"agree": 2, "disagree": 0}, "on_each_pair's_order": {"agree": 1, "disagree": 0}, "mean_difference": -2.32, "mean_absolute_difference_as_percent_of_the_mean_size": 45.9, "mean_absolute_difference_in_changes_between_members_as_percent_of_their_mean_size": 61.2}}}, {"quantity": "the reaction energy, to the product in the gas, in eV", "methods_and_checks": ["Plane-wave PAW DFT on slabs in the DFT code, with no zero-point terms. A learned potential proposed the structures, r²SCAN+rVV10 converged them, and any other method is a single point on those. This sort of step hasn't been checked against measurements. In a related check of 14 measured bonds of H, O, Cl and I atoms to metals, r²SCAN+rVV10 overbound by a mean 12% (28% in the four with a halogen), where RPBE erred by 5%. RPBE has no dispersion term, so can put a state that dispersion binds, as it does a large adsorbed molecule, far too high. The methods' agreement is therefore also counted without it."], "members": [{"member": "0", "note": "Its own record lists a doubt. It counts from a form of the surface 0.24 eV below the prepared one.", "r²SCAN+rVV10": 5.72, "rev-vdW-DF2": 5.42, "RPBE": 3.86}, {"member": "1", "note": "Its own record lists a doubt. It counts from a form of the surface 0.16 eV below the prepared one.", "r²SCAN+rVV10": 5.24, "rev-vdW-DF2": 4.47, "RPBE": 2.6}], "agreement": {"margin": 0.03, "all methods but RPBE": {"on_each_member's_sign": {"agree": 2, "disagree": 0}, "on_each_pair's_order": {"agree": 1, "disagree": 0}}, "all methods": {"on_each_member's_sign": {"agree": 2, "disagree": 0}, "on_each_pair's_order": {"agree": 1, "disagree": 0}}, "rev-vdW-DF2 against r²SCAN+rVV10": {"on_each_member's_sign": {"agree": 2, "disagree": 0}, "on_each_pair's_order": {"agree": 1, "disagree": 0}, "mean_difference": -0.535, "mean_absolute_difference_as_percent_of_the_mean_size": 9.8, "mean_absolute_difference_in_changes_between_members_as_percent_of_their_mean_size": 97.9}, "RPBE against r²SCAN+rVV10": {"on_each_member's_sign": {"agree": 2, "disagree": 0}, "on_each_pair's_order": {"agree": 1, "disagree": 0}, "mean_difference": -2.25, "mean_absolute_difference_as_percent_of_the_mean_size": 41.1, "mean_absolute_difference_in_changes_between_members_as_percent_of_their_mean_size": 162.5}}}]}